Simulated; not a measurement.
{"formula": "CoFeP4O12", "space_group": "C2/c", "property": "relaxed structure and formation energy", "method": {"name": "r²SCAN+U (U = 2.3 eV on Co and 2.5 eV on Fe)", "program": "dft", "known_error": "On oxides and halides with a U in our tests, it missed measured formation enthalpies by 0.03 eV per atom and volumes by 1% on average. Its competing phases and elements may have used one too. Put on one zero, their energies agreed within 0.13 meV per atom in nine of ten, but about one magnetic run in fifty ended in another state."}, "notes": ["A learned potential took the relaxation's first steps, and DFT finished it. No distortion of lower symmetry was looked for, except any that an order of spins or orbitals brings, so the crystal may be unstable against one.", "The hull is built from a list of measured and predicted phases of these elements, in the same method. Most of those were relaxed by a learned potential and then loosely by DFT, which in a few left the potential's cell as it was.", "The energies of the metals with a U, and of O₂, F₂ and Cl₂, each have a shift that is fitted to measured formation enthalpies.", "A label such as P1 counts that element's sites, in the structure's order.", "The formation energy is relative to Co's fitted energy, Fe's fitted energy, black P (measured enthalpies usually start from red P or else from white P, which lies higher) and O₂'s fitted energy.", "Our list of phases has no other structure of this formula, so none was compared.", "Its gap is called direct or indirect in the zone of the magnetic cell, which is twice as large as the crystal's primitive cell and folds its bands.", "In our tests on oxides, the gap in r²SCAN with a U missed measured ones by 0.5 eV on average, and was about as often too wide as too narrow.", "r²SCAN+U can choose the wrong magnetic order, or give one to a crystal that really has none."], "caution": "Some of these results are doubtful; see the notes after them.", "structure": {"cell": {"a": 11.861, "b": 8.359, "c": 9.96, "beta": 118.56}, "sites": [["Co", "4c", 0.25, 0.25, 0], ["Fe", "4e", 0, 0.5524, 0.25], ["P", "8f", 0.01, 0.2348, 0.4773], ["P", "8f", 0.195, 0.0065, 0.6968], ["O", "8f", 0.0344, 0.3757, 0.4069], ["O", "8f", 0.0482, 0.2561, 0.918], ["O", "8f", 0.0756, 0.1093, 0.1538], ["O", "8f", 0.142, 0.1399, 0.5658], ["O", "8f", 0.2044, 0.4168, 0.824], ["O", "8f", 0.2322, 0.0761, 0.8479]], "relaxed_in": "r²SCAN+U (U = 2.3 eV on Co and 2.5 eV on Fe)", "before_relaxation": {"source": "a guess, made by putting other elements into another crystal's structure, and relaxing or resizing it with learned potentials", "space_group": "C2/c", "cell": {"a": 11.923, "b": 8.364, "c": 10.032, "beta": 118.49}, "sites": [["Co", "4c", 0.25, 0.25, 0], ["Fe", "4e", 0, 0.55, 0.25], ["P", "8f", 0.0048, 0.2383, 0.4758], ["P", "8f", 0.1945, 0.0127, 0.6926], ["O", "8f", 0.0277, 0.3772, 0.4034], ["O", "8f", 0.0517, 0.2647, 0.9198], ["O", "8f", 0.0809, 0.1113, 0.15], ["O", "8f", 0.1363, 0.146, 0.5638], ["O", "8f", 0.2041, 0.4297, 0.8304], ["O", "8f", 0.2283, 0.0815, 0.8419]]}}, "values": {"formation_energy_eV_per_atom": -2.261, "energy_above_hull_meV_per_atom": 0, "band_gap_eV": 2.57, "gap_is_direct": true, "least_direct_gap_eV": 2.57, "density_g_per_cm3": 3.3, "volume_Å3_per_atom": 12.05, "magnetic_order": "antiferromagnetic", "kind_of_order_is_decided_in_this_method": true, "net_moment_μB_per_formula_unit": 0.0, "dimensions_of_bonding": 3, "is_polar": false, "nearest_neighbours_Å": {"P–O": 1.47, "Co–O": 2.04, "Fe–O": 2.04}, "neighbours": {"Co": "6 O (2 at 2.04, 2 at 2.10 and 2 at 2.13 Å) [CoO₆ octahedron, angles 83 to 97°]", "Fe": "6 O (2 at 2.04 and 4 at 2.19 Å) [FeO₆ octahedron, angles 79 to 97°]", "P1 and P2": "4 O at 1.47 to 1.60 Å", "O1": "1 P at 1.47 Å and 1 Fe at 2.04 Å (P–O–Fe 159°)", "O2 and O5": "1 P at 1.50 to 1.51 Å, 1 Co at 2.10 to 2.13 Å and 1 Fe at 2.19 Å", "O3 and O4": "2 P at 1.59 to 1.60 Å (134 to 139° apart)", "O6": "1 P at 1.47 Å and 1 Co at 2.04 Å (P–O–Co 157°)"}, "shortest_distances_of_other_pairs_Å": {"Co–Fe": 3.27}, "lowest_mixture_of_other_formulas": [{"formula": "CoP2O6", "space_group": "C2/c", "share_of_atoms": 0.5, "formation_energy_eV_per_atom": -2.231, "structure_is_from": "the Materials Project"}, {"formula": "FeP2O6", "space_group": "C2/c", "share_of_atoms": 0.5, "formation_energy_eV_per_atom": -2.291, "structure_is_from": "the Materials Project"}], "energy_above_that_mixture_meV_per_atom": 0}, "notes_on_the_results": {"notes": ["Through its 6 O, Co shares edges with 2 Fe, and corners with 6 P. Through its 6 O, Fe shares edges with 2 Co, and corners with 6 P. Through its 4 O, P1 shares corners with 1 Co, 2 Fe and 2 P (P–O–P 134 to 139°). Through its 4 O, P2 shares corners with 2 Co, 1 Fe and 2 P (P–O–P 134 to 139°).", "The relaxed crystal is itself among the listed phases, one built by analogy with a form of MgCoP₄O₁₂.", "Occupations of the d shells' natural orbitals, out of 1 for each spin, with U = 2.3 eV on Co and 2.5 eV on Fe: Co, majority 1.00 × 3, 0.99 × 2 and minority 1.00, 0.99, 0.10, 0.09, 0.03; Fe, majority 1.00 × 3, 0.99 × 2 and minority 0.99, 0.09, 0.07, 0.03, 0.02.", "The electrons with a U may settle in several states, and this is the lowest that a search found in this cell."]}, "run_times": {"relaxation_and_ground_state": ["The learned potential PET-OMat, first guess at the structure, which DFT may not use (36 atoms): 11 s on 4 vCPUs (Intel Xeon).", "r²SCAN+U single point, 18 runs (spin-polarised): from 10 s (36 atoms, 16 k-points, light settings) to 94 s (36 atoms, 120 k-points) on 16 vCPUs (AMD EPYC), summing to 8.4 min.", "r²SCAN+U single point (36 atoms, 16 k-points, light settings): 13 s on 4 vCPUs (AMD EPYC).", "r²SCAN+U search for the lowest filling of the orbitals (36 atoms, 9 k-points, spin-polarised, light settings): 4.2 min on 4 vCPUs (AMD EPYC).", "r²SCAN+U search for the lowest filling of the orbitals (72 atoms, 4 k-points, spin-polarised, light settings): 33 s on 16 vCPUs (AMD EPYC).", "r²SCAN+U relaxation (36 atoms, 30 k-points, spin-polarised, 7 steps): 35 s on 16 vCPUs (AMD EPYC).", "r²SCAN+U single point with band energies, 2 runs (72 atoms, 60 k-points, spin-polarised): 95 s (bands at 25 k-points) and 2.4 min (bands at 60 k-points) on 16 vCPUs (AMD EPYC).", "Together these used 3.9 vCPU-hours."]}}